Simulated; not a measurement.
{"formula": "Rb2KSnF8", "space_group": "P2/m", "property": "refractive index and optical absorption", "method": {"name": "r²SCAN by independent particles, moved to HSE06's gap, without excitons, local fields, phonons or spin–orbit coupling", "program": "dft", "known_error": "We have no test on magnets, and in our tests on 54 other crystals with direct gaps over 1.2 eV, it missed the refractive index measured below the gap by 3% on average."}, "notes": ["In a magnet one shift for all transitions is crude, and those within an ion's own shell, which colour many such crystals, are missing.", "The onsets share the error of HSE06's gap. We have no test on such magnets, and in our tests on 44 magnetic insulators of 3d metals HSE06 missed the measured gap by 0.7 eV on average.", "Coordinates of k are in the reciprocal axes of the conventional cell.", "The remaining notes are on the crystal's structure and ground state.", "Where the moments lie on non-metals, the gap in r²SCAN can be far narrower than a hybrid functional's.", "r²SCAN can choose the wrong magnetic order, or give one to a crystal that really has none."], "caution": "The crystal's structure or ground state is in some doubt; see the notes after the results.", "structure": {"cell": {"a": 5.129, "b": 7.944, "c": 5.741, "beta": 94.71}, "sites": [["Rb", "2i", 0, 0.2633, 0], ["K", "1g", 0.5, 0, 0.5], ["Sn", "1h", 0.5, 0.5, 0.5], ["F", "2m", -0.0019, 0, 0.3293], ["F", "2n", 0.1563, 0.5, 0.3218], ["F", "4o", 0.4056, 0.3159, 0.7123]], "relaxed_in": "r²SCAN", "starting_structure": "a calculated one from the Alexandria database"}, "values": {"refractive_index_at_long_wavelengths": 1.4, "electronic_permittivity": 1.97, "refractive_index_at_589_nm": 1.41, "refractive_index_at_589_nm_by_polarisation": {"along a": 1.37, "along b": 1.38, "along c": 1.49}, "birefringence_at_long_wavelengths": 0.105, "birefringence_at_589_nm": 0.123, "abbe_number": 46, "onset_of_direct_absorption_at_1_per_μm_eV": 4.38, "onset_above_band_gap_eV": 0.28, "onset_of_direct_absorption_at_10_per_μm_eV": 5.34, "direct_absorption_at_589_nm_per_μm": 0, "efficiency_of_an_ideal_solar_cell_0.5_μm_thick_by_direct_absorption_percent": 0.0}, "ground_state": {"method": "r²SCAN", "program": "dft", "energy_above_hull_meV_per_atom": 59, "magnetic_order": "ferromagnetic", "kind_of_order_is_decided_in_this_method": false}, "notes_on_the_results": {"notes": ["Every transition is moved up by 1.88 eV, which makes the least direct gap 4.14 eV, as in HSE06. The band gap in HSE06 is 4.10 eV, and without phonons nothing is absorbed between the two.", "The transition across r²SCAN's least direct gap, at a point near k = (0.34, 0.04, −0.47), is forbidden or nearly so: its Kane energy 2|p|²/m is under 0.01 eV. No transition at that point up to 3.0 eV higher has a mean Kane energy of 1 eV.", "Some polarisation reaches 1 per μm at 4.16 eV, and each has done so by 8.33 eV. But they don't all reach it at once until 8.78 eV.", "Up to 11 eV, the mean ε₂, smoothed by 0.1 eV, has peaks of 2.3 at 5.5 eV and 0.78 at 9.9 eV.", "The remaining notes are on the crystal's structure and ground state.", "The magnetic order is undecided, since the lowest states are too close to rank with confidence.", "The gap depends on the order: in r²SCAN and on the same k-points, another state, with opposed spins and no net moment, has a gap that is 0.09 eV wider."]}, "run_times": {"this_property": ["HSE06 single point with band energies (12 atoms, 45 k-points, bands at 9 k-points, spin-polarised): 54 s on 16 vCPUs (Intel Xeon).", "r²SCAN single point with independent-particle optics (12 atoms, 180 k-points, 90-point k-mesh for the optics, 95 bands, k·p interpolation between the k-points, spin-polarised): 44 s on 16 vCPUs (Intel Xeon).", "r²SCAN single point with independent-particle optics (12 atoms, 180 k-points, 1 k-point for the optics, 20 empty bands, spin-polarised): 44 s on 16 vCPUs (Intel Xeon).", "Together these used 38 vCPU-minutes."]}}